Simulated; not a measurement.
{"formula": "Y2Fe9Al8", "space_group": "R-3m", "property": "magnetic moments under pressure", "method": {"name": "r²SCAN, from cells of slightly less and more volume with the shape and atoms relaxed, at 0 K", "program": "dft", "known_error": "In our tests of r²SCAN on three strongly magnetic metals, the net moment's fall with pressure was within 12% of the measured one in two of them, but three times too small in YFe₂, and in 29 crystals whose d ln m/d ln V was 1 or more, another meta-GGA found no magnetic order in half, and typically differed by a factor of two in the rest."}, "notes": ["The remaining notes are on the crystal's structure and ground state.", "r²SCAN puts the magnetic metals Cr, Fe and Co too low in energy beside many of their compounds, so one that has been made can seem unstable, most of all where that element is among its competing phases.", "r²SCAN can give a metal moments that are too large, or that the real one lacks, and can choose the wrong order."], "values": {"log_moment_slope_with_log_volume": 1.4, "hydrostatic_bulk_modulus_GPa": 117}, "structure": {"cell": {"a": 8.723, "c": 12.625}, "sites": [["Y", "6c", 0, 0, 0.3571], ["Fe", "9d", 0.5, 0, 0.5], ["Fe", "18h", 0.1665, 0.8335, 0.1716], ["Al", "6c", 0, 0, 0.1173], ["Al", "18f", 0.312, 0, 0]], "relaxed_in": "r²SCAN", "starting_structure": "a guess, made by putting other elements into another crystal's structure, and relaxing or resizing it with learned potentials"}, "ground_state": {"method": "r²SCAN", "program": "dft", "energy_above_hull_meV_per_atom": 11, "magnetic_order": "ferromagnetic"}, "notes_on_the_results": {"notes": ["With 2% less and more volume (steps of 0.02 in ln V), and the shape and atoms relaxed, in the same magnetic order, the pressure changes by +2.45 and −2.24 GPa, which is a bulk modulus of 117 GPa. Each 1% of volume changes a by 0.33% and c by 0.33%.", "The integral of the spin density's size, which is 1.30 μB per atom, changes by −2.87% when squeezed and by +2.72% when stretched, so d ln m/d ln V is 1.40. The net moment changes by −0.391 and +0.372 μB per formula unit."]}, "run_times": {"this_property": ["r²SCAN relaxation in a fixed cell, 5 runs (19 atoms, 400 k-points, spin-polarised): from 23 s to 49 s (both of those: 3 steps) on 16 vCPUs, summing to 3.0 min."]}}